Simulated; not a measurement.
{"formula": "RbCl", "space_group": "Fm-3m", "property": "sound speeds, the Debye temperature, and rough estimates of the thermal conductivity", "method": {"name": "Christoffel's equation for sound, starting from the crystal as relaxed in r²SCAN+rVV10", "program": "dft", "run_in": "r²SCAN+rVV10", "by_quantity": ["Debye temperature, longitudinal speed of sound, transverse speed of sound: r²SCAN+rVV10, from the elastic constants"], "in_general": "The elastic constants, from strained cells in the ground state's own method, give the speeds and the Debye temperature. Cahill's model gives the conductivity of a glass, and Slack's formula a rough one for the crystal, with no scattering calculated and the anharmonicity guessed from Poisson's ratio. In our test on 51 measured crystals, with r²SCAN's elastic constants, Slack's was typically off by a factor of 2.6, either way. The ground state's own program gives the stresses. Our own scripts fit the elastic constants to them, and apply the published formulas."}, "structure": {"cell": {"a": 6.547}, "sites": [["Rb", "4a", 0, 0, 0], ["Cl", "4b", 0.5, 0.5, 0.5]], "relaxed_in": "r²SCAN+rVV10", "starting_structure": "a measured one from the Crystallography Open Database"}, "values": {"longitudinal_sound_speed_of_a_polycrystal_in_km/s": 3.25, "shear_sound_speed_of_a_polycrystal_in_km/s": 1.74, "Debye_mean_of_the_sound_speeds_in_km/s": 1.81, "highest_sound_speed_in_any_direction_in_km/s": 4.03, "lowest_sound_speed_in_any_direction_in_km/s": 1.23, "acoustic_impedance_of_a_polycrystal_in_MRayl": 9.3, "Debye_temperature_from_the_elastic_constants_in_K": 165, "least_lattice_thermal_conductivity_at_300_K_by_Cahill's_model_in_W/(m_K)": 0.34, "lattice_thermal_conductivity_at_300_K_by_Slack's_formula_in_W/(m_K)": 1.9}, "notes_on_the_results": {"notes": ["Sound, from the elastic constants by the DFT code's r²SCAN+rVV10: in a polycrystal 3.25 km/s lengthwise and 1.74 in shear, from a bulk modulus of 18.6 GPa, a shear modulus of 8.7 GPa and a density of 2.86 g/cm³. Its acoustic impedance is 9.3 MRayl.", "The three waves' speeds in km/s are 4.03, 1.23 and 1.23 along a. Over all directions they range from 1.23 to 4.03.", "Debye temperature: 165 K, from a mean speed of 1.81 km/s, which is over the single crystal's directions and weights the slowest waves most.", "Cahill's model gives 0.34 W/(m K) at 300 K for the conductivity that its lattice would have as a glass, which is roughly the least that it could have.", "Slack's formula gives 1.9 W/(m K) at 300 K, for 2 atoms in the primitive cell and a Grüneisen parameter of 1.76, which is only guessed from Poisson's ratio, 0.30. No scattering of phonons was calculated."]}, "run_times": {"this_calculation": ["r²SCAN+rVV10 relaxation in a fixed cell for the elastic constants, 2 runs (2 atoms, 7×7×7 k-mesh, 1 step): 5 s each on 4 vCPUs (Intel Xeon)."]}}